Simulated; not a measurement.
{"formula": "SrMg30ZnO32", "space_group": "P4/mmm", "property": "effective masses", "method": {"name": "r²SCAN without spin–orbit coupling or phonons, as the bare bands' conductivity masses, averaged over each edge's carriers at 300 K", "program": "The DFT code and BoltzTraP2 26.3.1", "known_error": "In our tests against HSE06 with spin–orbit coupling, r²SCAN's mean masses were 8% off for the electrons of 12 semiconductors and 13% off for the holes of nine, which were mostly too light."}, "notes": ["A carrier's mass is the harmonic mean over directions.", "The distance to the next band is the least at one k-point, among the states within 0.1 eV of the edge.", "Values are capped at 50 mₑ. A heavier mass is only rough, and the interpolation's noise can make it far too light.", "The calculated cell is nearly 32 copies of a smaller one. That folds the bands, so the next band can be the same one, brought from another wavevector.", "The remaining notes are on the crystal's structure and ground state.", "The gap in r²SCAN is typically 20 to 30% too narrow, by our tests."], "values": {"electron_mass_mₑ": 0.37, "electron_masses_by_direction_mₑ": {"in the ab plane": 0.37, "along c": 0.36}, "electron_density_of_states_mass_mₑ": 0.36, "effective_density_of_conduction_states_at_300_K_per_cm3": 5.5e+18, "distance_to_the_next_conduction_band_eV": 2.39, "hole_mass_mₑ": 1.9, "hole_masses_by_direction_mₑ": {"in the ab plane": "over 50", "along c": 0.63}, "hole_density_of_states_mass_mₑ": 5.8, "effective_density_of_valence_states_at_300_K_per_cm3": 3.5e+20, "distance_to_the_next_valence_band_eV": 0.59}, "structure": {"cell": {"a": 8.511, "c": 8.476}, "sites": [["Sr", "1a", 0, 0, 0], ["Mg", "1c", 0.5, 0.5, 0], ["Mg", "1d", 0.5, 0.5, 0.5], ["Mg", "2e", 0, 0.5, 0.5], ["Mg", "2f", 0, 0.5, 0], ["Mg", "4j", 0.2551, 0.2551, 0], ["Mg", "4k", 0.2504, 0.2504, 0.5], ["Mg", "8s", 0.2561, 0, 0.2554], ["Mg", "8t", 0.2506, 0.5, 0.2507], ["Zn", "1b", 0, 0, 0.5], ["O", "2g", 0, 0, 0.2707], ["O", "2h", 0.5, 0.5, 0.2508], ["O", "4i", 0, 0.5, 0.2529], ["O", "4l", 0.2702, 0, 0], ["O", "4m", 0.2589, 0, 0.5], ["O", "4n", 0.2538, 0.5, 0], ["O", "4o", 0.2516, 0.5, 0.5], ["O", "8r", 0.2496, 0.2496, 0.2499]], "relaxed_in": "r²SCAN", "starting_structure": "a calculated one from the Materials Project"}, "ground_state": {"method": "r²SCAN", "program": "dft", "energy_above_hull_meV_per_atom": 46, "magnetic_order": "none"}, "notes_on_the_results": {"notes": ["Holes: 69 mₑ in the ab plane and 0.63 along c, with a harmonic mean of 1.85. Their density-of-states mass, with all bands and valleys, is 5.75 mₑ. At the edge's own wavevector, the next band lies 0.77 eV lower. Among the states within 0.1 eV of the edge, that vertical distance falls to about 0.59 eV."]}, "run_times": {"this_property": ["r²SCAN single point with band energies, 5 runs (64 atoms, 3×3×3 k-mesh): from 15 s (bands at 18 k-points) to 6.0 min (bands at 320 k-points) on 16 vCPUs (Intel Xeon), summing to 16 min.", "BoltzTraP2, band interpolation and Boltzmann transport (64 atoms, 2 bands, 348 irreducible k-points): 2 s on 4 vCPUs (AMD EPYC).", "Together these used 4.2 vCPU-hours."]}}